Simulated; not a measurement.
{"formula": "AgB4O6F", "space_group": "C2", "property": "refractive index and optical absorption", "method": {"name": "r²SCAN by independent particles, moved to HSE06's gap, without excitons, local fields, phonons or spin–orbit coupling", "program": "dft", "known_error": "In our tests on 54 crystals with direct gaps over 1.2 eV, it missed the refractive index measured below the gap by 3% on average, while Abbe numbers were about a quarter too high, and absorption near the edge was often only half the measured."}, "notes": ["Local fields would lower the index and the absorption most for light polarised perpendicular to its layers. In our tests on four layered semiconductors, that index less the one within the layers was 0.2 to 0.6 too high, so a large birefringence may be half the real one, and a small one many times too small or of the wrong sign.", "The remaining notes are on the crystal's structure and ground state.", "r²SCAN puts Cu's and Ag's filled d levels too high, so such a compound's gap is typically 0.8 to 1.5 eV too narrow, and can close."], "caution": "Some of these results are doubtful; see the notes after them.", "values": {"refractive_index_at_long_wavelengths": 1.56, "electronic_permittivity": 2.44, "refractive_index_at_589_nm": 1.57, "refractive_index_at_589_nm_by_polarisation": {"nearly perpendicular to the ab plane": 1.51, "along b": 1.6, "at 5° from a": 1.61}, "birefringence_at_long_wavelengths": 0.099, "birefringence_at_589_nm": 0.103, "abbe_number": 75, "onset_of_direct_absorption_at_1_per_μm_eV": 6.22, "onset_above_band_gap_eV": 0.72, "onset_of_direct_absorption_at_10_per_μm_eV": 8.19, "direct_absorption_at_589_nm_per_μm": 0, "efficiency_of_an_ideal_solar_cell_0.5_μm_thick_by_direct_absorption_percent": 0.0}, "structure": {"cell": {"a": 11.402, "b": 6.558, "c": 7.847, "beta": 109.31}, "sites": [["Ag", "4c", 0.1473, 0, 0.2229], ["B", "4c", 0.0604, 0.3124, 0.8246], ["B", "4c", 0.0968, 0.6654, 0.7868], ["B", "4c", 0.12, 0.5416, 0.2919], ["B", "4c", 0.1935, 0.0142, 0.8103], ["O", "4c", 0.0259, 0.7049, 0.2621], ["O", "4c", 0.0622, 0.3484, 0.2103], ["O", "4c", 0.0995, 0.1132, 0.8526], ["O", "4c", 0.1419, 0.468, 0.8283], ["O", "4c", 0.1873, 0.8058, 0.7982], ["O", "4c", 0.2127, 0.617, 0.2182], ["F", "4c", 0.1742, 0.5094, 0.4796]], "relaxed_in": "r²SCAN", "starting_structure": "a guess, made by putting other elements into another crystal's structure, and relaxing or resizing it with learned potentials"}, "ground_state": {"method": "r²SCAN", "program": "dft", "energy_above_hull_meV_per_atom": 1, "magnetic_order": "none"}, "notes_on_the_results": {"notes": ["Every transition is moved up by 1.49 eV, which makes the least direct gap 5.51 eV, as in HSE06. That is also its band gap.", "The transition across r²SCAN's least direct gap, at Γ, is weak: its Kane energy 2|p|²/m is 0.11 eV, as a mean over polarisations. That is summed over the 2 transitions within about 0.03 eV of the lowest. The first transition at that point whose mean Kane energy is 1 eV or more lies 2.39 eV higher.", "Direct absorption that is under 1 per μm, but can still matter in a thick piece, begins at the least direct gap of 5.51 eV.", "Some polarisation reaches 1 per μm at 5.79 eV, and at 6.47 eV all of them do, a spread of 0.68 eV. The first polarisation lies along b and the last at 25° from a, 90° apart.", "Up to 13 eV, the mean ε₂, smoothed, has a peak of 2.7 at 10.1 eV.", "Spin–orbit coupling, which is left out, narrows the least direct gap by 0.11 eV, and may move the onsets by as much.", "The onsets share the error of HSE06's gap. In our tests on crystals other than halides to which it gave 4 to 6 eV, HSE06 missed 14 measured band gaps by 0.4 eV on average, nearly always too narrow, and 28 edges of absorption by as much, either way."]}, "run_times": {"this_property": ["HSE06 single point with band energies (24 atoms, 3×3×3 k-mesh, bands at 6 k-points): 37 s on 16 vCPUs (AMD EPYC).", "r²SCAN single point with independent-particle optics, 2 runs (24 atoms, 72 k-points): 44 s (1 k-point for the optics, 39 empty bands) and 7.0 min (64 empty bands) on 4 vCPUs (AMD EPYC).", "Together these used 41 vCPU-minutes."]}}